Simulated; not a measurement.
{"formula": "CaAs", "space_group": "P-62m", "property": "a calculation that gave no result", "of": {"calculation": "harmonic phonons", "settings": {"functional": "r2SCAN", "listed": true, "wide": true}}, "method": {"name": "harmonic phonons, for the crystal as relaxed in r²SCAN+rVV10", "program": "dft"}, "caution": "Some of these results are doubtful; see the notes after them.", "structure": {"cell": {"a": 7.831, "c": 5.884}, "sites": [["Ca", "3f", 0.3156, 0, 0], ["Ca", "3g", 0.6496, 0, 0.5], ["As", "2e", 0, 0, 0.2879], ["As", "4h", "1/3", "2/3", 0.2171]], "relaxed_in": "r²SCAN+rVV10", "starting_structure": "a measured one from the Crystallography Open Database"}, "ground_state": {"method": "r²SCAN+rVV10", "program": "dft", "energy_above_hull_meV_per_atom": 0, "magnetic_order": "none"}, "notes_on_the_results": {"notes": ["The spectrum isn't settled, since in the runs for the forces the crystal didn't keep the energy or the gap with which it relaxed.", "The remaining notes are on the crystal's structure and ground state.", "Learned potentials relaxed some other structures of this formula and put them higher, and DFT didn't calculate them, so one may still be lower.", "In r²SCAN+rVV10, a gap as narrow as this crystal's is often half the real one, or less."]}, "run_times": {"this_calculation": ["r²SCAN+rVV10 single point (12 atoms, 288 k-points): 45 s on 4 vCPUs (AMD EPYC)."]}}